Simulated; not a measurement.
{"formula": "V2O5", "space_group": "Pmmn", "property": "a calculation that gave no result", "of": {"calculation": "band gap's change with temperature"}, "method": {"name": "the non-adiabatic theory of Allen, Heine and Cardona, with r²SCAN's electrons and harmonic phonons from displaced atoms in a supercell", "program": "VASP 6.6.1, and our DFT code for the ground state and the response to a field"}, "notes": ["The remaining notes are on the crystal's structure and ground state.", "A real form can lie above another if it is made at high pressure or temperature. DFT can also misrank two forms, as r²SCAN puts rutile above anatase, and hcp Co above bcc.", "In our tests on thirteen oxides of pentavalent V, the gap in r²SCAN was from 13% narrower than the measured one to 30% wider, and more often wider."], "caution": "The crystal's structure or ground state is in some doubt; see the notes after the results.", "structure": {"origin_choice": 2, "cell": {"a": 3.535, "b": 11.563, "c": 4.222}, "sites": [["V", "4e", 0.25, 0.1018, 0.1119], ["O", "2a", 0.25, 0.25, 0.0065], ["O", "4e", 0.25, 0.1032, 0.4852], ["O", "4e", 0.25, 0.5687, 0.9962]], "relaxed_in": "r²SCAN+rVV10", "starting_structure": "a measured one from the Crystallography Open Database"}, "ground_state": {"method": "r²SCAN+rVV10", "program": "our DFT code", "energy_above_hull_meV_per_atom": 13, "magnetic_order": "none"}, "notes_on_the_results": {"notes": ["In VASP's runs for the vibrations, its electrons didn't reach self-consistency within our tolerance and number of steps.", "The remaining notes are on the crystal's structure and ground state.", "The crystal's relaxation began in space group Pmn2_1 with 14 atoms in the primitive cell, and ended within 0.03 Å of the higher symmetry of space group Pmmn.", "The crystal lies 13 meV per atom above another structure of this formula, one from our own calculations in space group P4/n."]}, "run_times": {"this_calculation": ["Our DFT code, r²SCAN single point (14 atoms, 100 k-points): 8 s on 4 vCPUs (AMD EPYC).", "Our DFT code, r²SCAN DFPT permittivity and Born charges with their ground state (14 atoms, 100 k-points, further k-points of its own for the field's response): 11 s on 16 vCPUs (AMD EPYC).", "The learned potential PET-OMAD, relaxation, and quasi-harmonic phonons in supercells (14-atom unit cell): 2.2 min on 4 vCPUs (AMD EPYC)."]}}